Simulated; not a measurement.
{"formula": "Y3ZrO6", "space_group": "R-3", "property": "lattice thermal conductivity", "of": {"temperature_K": 300}, "method": {"name": "harmonic phonons by finite displacements in r²SCAN", "program": "Our DFT code for the forces and phonopy 4.13 for the interpolation, with our own scripts for the force constants and sums", "known_error": "In our tests of r²SCAN, 11 of 136 crystals with a measured structure had an imaginary mode, and in 7 crystals whose lowest mode was at 20i to 73i cm⁻¹, VASP's lay within 9 cm⁻¹ of it."}, "notes": ["Wavevectors q are in the reciprocal axes of the conventional cell."], "caution": "Some of these results are doubtful; see the notes after them.", "structure": {"cell": {"a": 9.476, "c": 11.17}, "sites": [["Y", "18f", 0.0368, 0.256, 0.2166], ["Zr", "3a", 0, 0, 0], ["Zr", "3b", 0, 0, 0.5], ["O", "18f", 0.0289, 0.2278, 0.4151], ["O", "18f", 0.032, 0.1871, 0.8849]], "relaxed_in": "r²SCAN", "starting_structure": "a calculated one from the Alexandria database"}, "values": {"conductivity_W_per_m_K": null}, "ground_state": {"method": "r²SCAN", "program": "our DFT code", "energy_above_hull_meV_per_atom": 88, "magnetic_order": "none"}, "notes_on_the_results": {"notes": ["No conductivity was calculated, since the Boltzmann equation needs every phonon to be real.", "With so small a gap the electrons are smeared by 0.15 eV, as a metal's are, which can put some of them across it.", "There are imaginary modes at 4 of the 4 wavevectors that were calculated. The lowest calculated mode is 224i cm⁻¹ at q = (0, 1/2, 1). It has 38% of its kinetic energy on Zr, 37% on O and 25% on Y. Zr moves furthest. So the crystal would distort at 0 K, unless zero-point motion prevents it. Heat can make such a structure stable, which harmonic phonons can't show.", "The remaining notes are on the crystal's structure and ground state.", "In r²SCAN, a gap as narrow as this crystal's is often half the real one, or less."]}, "run_times": {"this_property": ["Our DFT code, r²SCAN single point (20 atoms, 128 k-points): 22 s on 4 vCPUs (AMD EPYC).", "Our DFT code, r²SCAN single point, 95 runs: from 20 s (20 atoms, 128 k-points) to 1.8 min (40 atoms, 64 k-points) on 16 vCPUs, summing to 75 min.", "phonopy, phonon spectrum and thermal properties from given force constants (20 atoms): 3 s on 4 vCPUs (AMD EPYC).", "phonopy, phonon density of states from given force constants (20 atoms): 2 s on 4 vCPUs (AMD EPYC).", "Together these used 20 vCPU-hours."]}}